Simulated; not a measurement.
{"formula": "Sn(SO3)2", "space_group": "P2_1/c", "property": "Mössbauer parameters", "of": {"nucleus": "119Sn"}, "method": {"name": "r²SCAN", "program": "dft", "known_error": "In our tests its isomer shifts missed 27 measured ones by 0.12 mm/s on average, and its splittings were typically a quarter off, and too large for tin(II)."}, "notes": ["The parameters are for atoms at rest. Velocities are for the γ ray of 23.87 keV. The splitting has the sign of eQVzz, for the excited level's tabulated quadrupole moment Q of −132 mb (Stone, IAEA, INDC(NDS)-0833, 2021).", "The isomer shift is against CaSnO₃ or SnO₂, from the density at the nucleus by a straight line that is fitted to the measured shifts of 27 sites. How well it ranks similar crystals hasn't been tested.", "Spin–orbit coupling is left out, which can move the gradients at and beside Sn. In our tests it moved some heavy elements' by next to nothing, and Bi's in Bi₂Se₃ by over half.", "Where the asymmetry is near 1, the signs and Vzz's axis say little.", "The remaining notes are on the crystal's structure and ground state.", "The gap in r²SCAN is typically 20 to 30% too narrow, by our tests."], "values": {"sites": {"Sn": {"isomer_shift_mm_per_s": -0.05, "quadrupole_splitting_mm_per_s": -0.24, "Vzz_1e21_V_per_m2": 2.6, "asymmetry": 0.84, "Vzz_axis": "at 43° to its shortest bond (to O)"}}}, "structure": {"cell": {"a": 4.734, "b": 8.421, "c": 7.083, "beta": 114}, "sites": [["Sn", "2a", 0, 0, 0], ["S", "4e", 0.3432, 0.1589, 0.7092], ["O", "4e", 0.0859, 0.0769, 0.7522], ["O", "4e", 0.2746, 0.1619, 0.2107], ["O", "4e", 0.3693, 0.6511, 0.581]], "relaxed_in": "r²SCAN", "starting_structure": "a guess, made by putting other elements into another crystal's structure, and relaxing or resizing it with learned potentials"}, "ground_state": {"method": "r²SCAN", "program": "dft", "energy_above_hull_meV_per_atom": 53, "magnetic_order": "none"}, "notes_on_the_results": {"notes": ["By Löwdin's projections, Sn's valence shell holds 0.80 s and 1.43 p electrons, of which the p orbital along the axis of Vzz holds 0.47 electrons, and the two across it 0.48 each on average. These counts move charge from anions to cations, so they compare only between sites with like neighbours, and to about 0.03 electron. In our tests an imbalance of under 0.2 electron followed the gradient poorly. In a few test crystals an s electron was worth about +3.6 mm/s of shift, and a p electron −0.4."]}, "run_times": {"this_property": ["r²SCAN single point with electric field gradients (18 atoms, 144 k-points): 7 s on 16 vCPUs (AMD EPYC).", "r²SCAN single point (18 atoms, 144 k-points): 10 s on 16 vCPUs (AMD EPYC).", "Together these used 4.5 vCPU-minutes."]}}